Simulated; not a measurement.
{"property": "core-level binding energies and their shifts (XPS)", "surface": "hydroxylated α-Al₂O₃(0001), with 15.3 bridging OH per nm²", "species": "HfBr4 (hafnium tetrabromide), adsorbed whole. Its Hf is bonded to 3 O of the surface. It accepts 6 hydrogen bonds.", "structure_from": "r²SCAN+rVV10 in our DFT code relaxed it, after a search with a learned potential. It's the lowest structure found in which the adsorbate stays whole, and its reactions, which may lead lower, weren't searched for. In that functional it lies at -2.73 eV from the clean slab and the free adsorbate.", "series": ["Core levels after adsorption of compounds of Hf on hydroxylated α-Al₂O₃(0001), with 15.3 bridging OH per nm², changing the ligands", "Core levels after adsorption of the compounds MBr4 on hydroxylated α-Al₂O₃(0001), with 15.3 bridging OH per nm², changing the central atom M", "Core levels after adsorption of HfBr4 on hydroxylated crystalline oxides, changing the oxide", "Core levels after adsorption of HfBr4 on the metals, nitrides and oxides that meet in selective deposition, changing the surface"], "slab": "The slab was cut from the bulk crystal, with 4 Al–O₃–Al layers, of which the lowest is held. Each outer Al was replaced by three H. Its back is bare and relaxed. Here its cell has 49 Al, 84 O, 21 H, Hf and 4 Br in all, on 1.37 nm², which makes 0.73 of the added species per nm².", "definition": "A binding energy is the energy that takes one electron out of that atom's core shell, with the other electrons relaxed and the nuclei held, as in the main line of an X-ray photoelectron spectrum (XPS). It counts from the clean face's vacuum level, with the substrate's own lines held where they are on the clean face, as spectra are aligned in practice. A measured spectrum counts from the sample's Fermi level, and so lies several eV lower, so it's the distances between the lines here, the substrate's included, that compare with one. A shift is this line less the other, so that a positive one is a higher binding energy. Its initial-state part is the change in the depth of the shell's Kohn–Sham level without a hole, and its final-state part is the rest, which is negative where the hole is better screened. Satellites, multiplets and vibrations are left out.", "method": "Plane-wave PAW DFT in VASP 6.6.1, in r²SCAN, HSE06 and PBEsol, all on that one structure, with a cutoff of 450 eV, real-space projectors, Gaussian smearing of 0.05 eV, the Γ point, and the Coulomb kernel cut off across the vacuum. The PAW files are Al_GW, O, H, Hf_sv_GW and Br_GW. Each energy is the difference of two self-consistent total energies, with and without the hole (ΔSCF). The hole is spherical and has no spin, and the rest of the core is frozen. The runs have no spin. The electron leaves the slab. Our own classical correction turns the thin slab, with a hole in every cell, into a thick solid with one hole. It treats the hole as a charge in a layered dielectric (after Komsa and Pasquarello, Phys. Rev. Lett. 110, 095505, 2013), whose permittivity is the slab's own answer to a field in r²SCAN. With a hole the bands' fillings are held, with few or no empty bands, so VASP's warnings of too few bands and of their order are expected. The energy is minimised until a step gains under 3 meV, or for at most 16 steps (twice, if those still gain over 30), in PBEsol from the ground state's orbitals, and then in each other functional from the last one's. That aims at the state which grows out of the ground state, though where the hole pulls an empty level down, electrons can drift into it. Charges are Bader's, from critic2, and count the hole's own. They're only a rough guide to a shift, since a hole makes its atom's basin swell, and the border between two atoms of one element moves easily. So a species' gain of Bader electrons overstates what the hole draws from the slab, most of all where its atom is bonded to the surface. A bond here is a distance within about 0.4 Å of the sum of two covalent radii.", "scale": "The calculation gives only differences, so each functional is made to match one measured line of each element, which no shift depends on: Hf 4f7/2 at 14.2 eV from the Fermi level in hafnium (as given by the X-Ray Data Booklet), with HSE06 made to match r²SCAN on HfCl4 gas instead; Br 3d5/2 at 77.36 eV in HBr gas (as given by Beach, 1985); O 1s at 539.9 eV in H2O gas (as given by Ozaki et al., 2016); Al 2p3/2 at 72.7 eV from the Fermi level in aluminium (as given by Preobrajenski et al., 2021), with HSE06 made to match r²SCAN on AlCl3 gas instead. ", "known_errors": "Our lab check was on OH, water and small molecules on oxides, half of them on TiO₂. r²SCAN missed 14 measured shifts between two lines of one element in one sample by 0.30 eV on average, or 11% of their mean size (HSE06 by 0.31 eV and PBEsol by 0.29 eV), and by 1.1 at most, and had the right sign in 14 of the 14 of 0.2 eV or more. It missed 4 distances between lines of unlike elements by 0.34 eV on average, or 0.16% (HSE06 by 0.26 eV and PBEsol by 0.53 eV), and by 0.5 at most. That met our own marks. It had no case like this one, with such a species on this sort of substrate, so these values' errors may be larger. A transition metal's own line in a compound is less sure: r²SCAN missed 6 measured shifts of Ti, Cr, Fe and Co between gases by 0.45 eV on average, or 18% (HSE06 by 0.30 eV). The scale of Hf and Al is set in a metallic crystal, and carries over to other materials less well. On such scales r²SCAN's binding energies of gases were off from measurements by -0.1 to +0.1 eV for Sn, -1.2 to -0.3 eV for Ti, -1.1 to -0.3 eV for Cr, +0.3 to +0.4 eV for Fe and +0.2 to +0.9 eV for Co (at most 0.3%), and no other element was tested. A distance between such a line and another element's has that error too, and shifts between like compounds should be surer. On the molecules by which we chose the PAW files, r²SCAN's shifts differed on average from those of all-electron PySCF, whose whole core relaxes, by 0.04 eV for Hf (2%; 3 molecules; 0.25 eV in the final-state part alone), 0.08 eV for Br (3%; 4 molecules; 0.01 eV in the final-state part alone), 0.03 eV for O (2%; 8 molecules; 0.05 eV in the final-state part alone) and 0.15 eV for Al (6%; 6 molecules; 0.09 eV in the final-state part alone). In tests on a few insulators and semiconductors, a line moved by 0.03 eV on average and 0.16 at most with the holes twice as far apart, at the same coverage (21 holes, in PBEsol); by 0.03 eV on average and 0.10 at most with a thicker slab (9 holes, in PBEsol); by 0.01 eV on average and 0.08 at most with a finer k-mesh (15 holes, in PBEsol); by 0.03 eV on average and 0.13 at most with a cutoff of 600 eV and exact projectors (9 holes, in r²SCAN). Between our thin slabs of one compound, the distance of the substrate's own lines from each other varies by up to about 0.4 eV (0.7 in SrTiO₃). No shift of a surface species from a free molecule was checked against measurements, and such a one also has the error of the face's vacuum level. The lines are for this coverage, and include the field of the species in the other cells. In three PBEsol tests outside metals, a quarter of the coverage moved a line by 0.14 to 0.37 eV, or 14 to 27% of the species' change to the vacuum level. A line also depends on its structure: bonds 0.02 Å shorter moved one molecule's Hf 4f by 0.22 eV.", "substrate": {"about": "Its own lines are of a hole on one atom near the clean slab's middle, which is only 4 Å under its outermost atoms, moved by their initial-state shifts to the mean of that element's atoms there.", "binding_energy_eV": {"Al 2p3/2": {"r²SCAN": 77.52, "HSE06": 77.42, "PBEsol": 77.28}, "O 1s": {"r²SCAN": 534.24, "HSE06": 534.16, "PBEsol": 534.34}}, "standard_deviation_of_those_atoms'_levels_in_r²SCAN_eV": {"Al": 0.13, "O": 0.04}, "electronic_permittivity_in_the_slab's_middle_in_r²SCAN": 3.1, "change_of_the_vacuum_level_from_the_clean_face's_in_r²SCAN_eV": 2.08}, "lines": [{"line": "Hf 4f7/2", "atom": "Hf1", "which_is": "Hf in HfBr4, bonded to 4 Br, and to 3 O of the surface", "atoms_like_it_with_itself": 1, "bond_lengths_ang": {"Br": [2.6, 2.64, 2.66, 2.71], "surface O": [2.21, 2.25, 2.3]}, "height_over_the_clean_face's_outermost_heavy_atom_ang": 1.7, "binding_energy_eV": {"r²SCAN": 21.32, "HSE06": 21.31, "PBEsol": 20.91}, "shifts": [{"from": "free HfBr4's Hf bonded to 4 Br", "eV": {"r²SCAN": -2.56, "HSE06": -2.56, "PBEsol": -2.58}, "initial-state_part_in_r²SCAN_eV": -1.65, "final-state_part_in_r²SCAN_eV": -0.91}], "in_r²SCAN": {"bader_charge_without_and_with_the_hole_e": [2.43, 2.36], "species'_gain_of_bader_electrons_with_the_hole": 0.31, "correction_for_the_hole's_images_already_included_eV": 2.46}}, {"line": "Br 3d5/2", "atom": "Br2", "which_is": "Br in HfBr4, bonded to Hf", "atoms_like_it_with_itself": 4, "bond_lengths_ang": {"Hf": [2.64]}, "hydrogen_bonds": ["accepted from O, 2.45 Å from the H", "accepted from O, 2.65 Å from the H"], "height_over_the_clean_face's_outermost_heavy_atom_ang": 2.8, "binding_energy_eV": {"r²SCAN": 72.39, "HSE06": 72.37, "PBEsol": 72.49}, "shifts": [{"from": "free HfBr4's Br bonded to Hf", "eV": {"r²SCAN": -3.79, "HSE06": -3.83, "PBEsol": -3.69}, "initial-state_part_in_r²SCAN_eV": -2.87, "final-state_part_in_r²SCAN_eV": -0.92}], "in_r²SCAN": {"bader_charge_without_and_with_the_hole_e": [-0.63, 0.07], "species'_gain_of_bader_electrons_with_the_hole": 0.17, "range_of_the_like_atoms'_initial-state_shifts_from_this_one_eV": [-0.02, 0.11], "correction_for_the_hole's_images_already_included_eV": 2.51}}, {"line": "O 1s", "atom": "O3", "which_is": "surface O bonded to H and 2 Al, and to Hf of the species", "atoms_like_it_with_itself": 3, "bond_lengths_ang": {"H": [0.99], "Al": [1.91, 2.01], "species Hf": [2.25]}, "hydrogen_bonds": ["donated to O, 2.10 Å from the H", "donated to O, 2.01 Å from the H"], "height_over_the_clean_face's_outermost_heavy_atom_ang": 0.0, "binding_energy_eV": {"r²SCAN": 536.15, "HSE06": 536.1, "PBEsol": 536.12}, "shifts": [{"from": "the substrate's own line", "eV": {"r²SCAN": 1.91, "HSE06": 1.94, "PBEsol": 1.77}, "initial-state_part_in_r²SCAN_eV": 1.62, "final-state_part_in_r²SCAN_eV": 0.29}], "in_r²SCAN": {"bader_charge_without_and_with_the_hole_e": [-1.48, -0.94], "range_of_the_like_atoms'_initial-state_shifts_from_this_one_eV": [-0.08, 0.16], "correction_for_the_hole's_images_already_included_eV": 2.29}}], "agreement_of_the_functionals": {"shifts_whose_sign_they_agree_on": 3, "shifts_whose_sign_they_disagree_on": 0, "their_mean_span": "0.11 eV, or 4% of the shifts' mean size"}, "clean_face's_top_atoms'_binding_energies_in_r²SCAN_eV": ["O bonded to H and 2 Al, 0.0 Å deep: 535.89", "O bonded to 4 Al, 2.2 Å deep: 534.48"], "structure": {"about": "In Å, with z along the outward normal. The atoms with lines are numbered, and the rest of the species and the slab's nearest atoms follow.", "cell_ang": [[12.576, 0.0, 0.0], [-6.288, 10.891, 0.0], [0.0, 0.0, 20.0]], "atoms": ["Hf1 0.00 0.00 0.00", "Br2 1.61 -1.81 1.07", "O3 1.40 -0.34 -1.73", "Br 1.69 1.64 1.11", "Br -1.80 -1.76 1.02", "Br -1.79 1.68 1.03", "H 2.18 0.26 -1.71", "Al 1.86 -1.94 -2.66", "Al 0.06 0.14 -3.14", "O -1.03 -0.82 -1.77", "H 2.57 2.31 -0.89", "H -3.00 1.20 -0.86", "O -0.19 1.52 -1.72", "H 0.94 -3.15 -0.87", "H -3.44 -1.62 -0.83", "H -2.14 -3.37 -0.84", "O 0.46 -1.46 -3.91", "H 3.42 -2.19 -0.84", "H -0.91 -1.79 -1.79", "O 2.95 -0.97 -3.88", "O 1.23 1.28 -3.92", "O 0.68 -3.01 -1.79", "H -1.09 1.93 -1.71", "O 2.48 2.24 -1.85", "O 3.36 -2.37 -1.78", "O 4.27 0.08 -1.77", "H -1.82 3.92 -0.86", "O -2.99 1.13 -1.83", "H 4.50 -0.14 -0.86", "Al 0.96 2.74 -2.63"]}, "run_times": ["the ground state of a slab in VASP, in PBEsol and then r²SCAN and then HSE06, with its answer to a field (159 atoms): 1,762 s on 16 vCPUs (AMD EPYC).", "a core hole of a slab in VASP, in PBEsol and then r²SCAN and then HSE06, 3 runs (159 atoms): 1,229 to 1,796 s each on 16 vCPUs (AMD EPYC)."]}